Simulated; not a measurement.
{"formula": "MgFeB4", "space_group": "Pbam", "property": "altermagnetism and spin splitting", "method": {"name": "r²SCAN", "program": "dft", "known_error": "Its classing of a given order agreed with a second analysis for all 137 antiferromagnets in our tests, so it is as sure as the calculated order and structure."}, "notes": ["The remaining notes are on the crystal's structure and ground state.", "r²SCAN can give a metal moments that are too large, or that the real one lacks, and can choose the wrong order."], "values": {"is_altermagnet": false, "largest_spin_moment_within_a_sphere_μB": 1.07, "best_other_order_less_best_altermagnet_meV_per_magnetic_atom": -25}, "structure": {"cell": {"a": 5.78, "b": 11.109, "c": 3.167}, "sites": [["Mg", "4g", 0.1259, 0.1506, 0], ["Fe", "4g", 0.1307, 0.4156, 0], ["B", "4h", 0.0217, 0.6944, 0.5], ["B", "4h", 0.1148, 0.5491, 0.5], ["B", "4h", 0.1348, 0.9693, 0.5], ["B", "4h", 0.2131, 0.8157, 0.5]], "relaxed_in": "r²SCAN", "starting_structure": "a calculated one from the Open Quantum Materials Database"}, "ground_state": {"method": "r²SCAN", "program": "dft", "energy_above_hull_meV_per_atom": 0, "magnetic_order": "antiferromagnetic"}, "notes_on_the_results": {"notes": ["In the calculated order, spins are parallel out to 2.41 Å, and opposed in all of the Fe–Fe pairs at 3.17 Å and in all at 3.98 Å. The real crystal's pattern can be another.", "It isn't an altermagnet, since a translation takes one spin's atoms to the other's, which makes the two spins' bands the same at every k-point. Of the orders that were searched, the best altermagnet lies 25 meV per Fe higher. That compares the best order of each sort on the structure and k-points of the search's rougher runs, and so leaves out what each gains by relaxing."]}}